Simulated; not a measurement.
{"formula": "ZrO", "space_group": "P-62m", "property": "core-level shift in X-ray photoemission", "of": {"line": "Zr 3d", "reference": "zirconium, in space group 194"}, "method": {"name": "r²SCAN without spin–orbit coupling, with a core electron taken out of one atom in a supercell of 54 atoms, and the valence electrons relaxed (ΔSCF). Our own script subtracts the reference crystal's result", "program": "VASP 6.6.1", "known_error": "In our tests on 43 lines of metals it missed the measured shifts by 0.3 eV on average, and Pd's and Pt's in intermetallics were about 0.6 too high."}, "notes": ["The sites of Zr are numbered as the structure lists them, and a value without a site is the mean over its atoms.", "A positive shift is a higher binding energy than the reference's. The initial-state part is from the level's depth in the ground state, and the screening part is positive where the hole is screened less well than in the reference. Satellites, vibrations and surfaces are left out.", "The level's depth is from the crystal's own cell, and the screening part from two runs of the supercell with the same settings, with the hole and without. There the hole's atom is a species of its own, and the others may have softer PAW files.", "The reference was calculated at its measured structure."], "caution": "Some of these results are doubtful; see the notes after them.", "values": {"binding_energy_from_the_fermi_level_eV": 180.29, "binding_energy_shift_eV": 1.49, "initial_state_part_eV": 1.21, "screening_part_eV": 0.28, "binding_energy_from_the_fermi_level_by_site_eV": {"Zr1": 180.03, "Zr2": 180.42}, "binding_energy_shift_by_site_eV": {"Zr1": 1.23, "Zr2": 1.62}, "initial_state_part_by_site_eV": {"Zr1": 0.94, "Zr2": 1.35}, "screening_part_by_site_eV": {"Zr1": 0.29, "Zr2": 0.27}, "counted_from": "the Fermi level", "reference_counted_from": "the Fermi level"}, "structure": {"cell": {"a": 5.283, "c": 3.195}, "sites": [["Zr", "1a", 0, 0, 0], ["Zr", "2d", "1/3", "2/3", 0.5], ["O", "3f", 0.4058, 0, 0]], "relaxed_in": "r²SCAN", "starting_structure": "a calculated one from the Materials Cloud three-dimensional crystals database, as copied in the data set Massive Atomic Diversity"}, "ground_state": {"method": "r²SCAN", "program": "our DFT code", "energy_above_hull_meV_per_atom": 0, "magnetic_order": "none"}, "notes_on_the_results": {"notes": ["The crystal has too few states at the Fermi level to take the hole's electron, so the supercell is left charged, with no correction for that. The energies may be too low by 0.1 to 0.3 eV.", "The remaining notes are on the crystal's structure and ground state.", "The ground state's bands, in r²SCAN, touch or overlap only slightly, and that functional can close a real gap."]}, "run_times": {"this_property": ["VASP, r²SCAN ground state with its core levels, 2 runs: 40 s (6 atoms, 1,600 k-points) and 45 s (2 atoms, 5,733 k-points) on 16 vCPUs (AMD EPYC).", "VASP, r²SCAN ΔSCF core-level binding energy from a ground state and a core-hole run, 5 runs: from 6.2 min to 10 min (both of those: 54 atoms, 4×4×4 k-mesh) on 16 vCPUs (AMD EPYC), summing to 44 min.", "Together these used 12 vCPU-hours.", "Its runs, timed or not, include those on its reference."]}}